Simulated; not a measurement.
{"property": "core-level binding energies and their shifts (XPS)", "surface": "bare AlN(10-10)", "species": "Mo(CO)6 (hexacarbonylmolybdenum), adsorbed whole. 2 of its C are each bonded to 1 N of the surface; 4 of its O are each bonded to 1 Al of the surface. Within the slab 1 Al–N bond opened and 1 Al–N bond formed.", "structure_from": "r²SCAN+rVV10 in our DFT code relaxed it, after a search with a learned potential. It's the lowest structure found in which the adsorbate stays whole, and its reactions, which may lead lower, weren't searched for. In that functional it lies at -3.95 eV from the clean slab and the free adsorbate.", "series": ["Core levels after adsorption of compounds of Mo on bare AlN(10-10), changing the ligands", "Core levels after adsorption of Mo(CO)6 on the bare nonpolar faces of hexagonal semiconductors, changing the compound"], "slab": "The slab was cut from the bulk crystal, with 4 bilayers and a bare, relaxed back. The lowest 2 are held. Here its cell has 48 Al, 48 N, Mo, 6 C and 6 O in all, on 0.93 nm², which makes 1.08 of the added species per nm².", "definition": "A binding energy is the energy that takes one electron out of that atom's core shell, with the other electrons relaxed and the nuclei held, as in the main line of an X-ray photoelectron spectrum (XPS). It counts from the clean face's vacuum level, with the substrate's own lines held where they are on the clean face, as spectra are aligned in practice. A measured spectrum counts from the sample's Fermi level, and so lies several eV lower, so it's the distances between the lines here, the substrate's included, that compare with one. A shift is this line less the other, so that a positive one is a higher binding energy. Its initial-state part is the change in the depth of the shell's Kohn–Sham level without a hole, and its final-state part is the rest, which is negative where the hole is better screened. Satellites, multiplets and vibrations are left out.", "method": "Plane-wave PAW DFT in VASP 6.6.1, in r²SCAN, HSE06 and PBEsol, all on that one structure, with a cutoff of 450 eV, real-space projectors, Gaussian smearing of 0.05 eV, the Γ point, and the Coulomb kernel cut off across the vacuum. The PAW files are Al_GW, N_GW, Mo_sv, C and O. Each energy is the difference of two self-consistent total energies, with and without the hole (ΔSCF). The hole is spherical and has no spin, and the rest of the core is frozen. The runs have no spin. The electron leaves the slab. Our own classical correction turns the thin slab, with a hole in every cell, into a thick solid with one hole. It treats the hole as a charge in a layered dielectric (after Komsa and Pasquarello, Phys. Rev. Lett. 110, 095505, 2013), whose permittivity is the slab's own answer to a field in r²SCAN. With a hole the bands' fillings are held, with few or no empty bands, so VASP's warnings of too few bands and of their order are expected. The energy is minimised until a step gains under 3 meV, or for at most 16 steps (twice, if those still gain over 30), in PBEsol from the ground state's orbitals, and then in each other functional from the last one's. That aims at the state which grows out of the ground state, though where the hole pulls an empty level down, electrons can drift into it. Charges are Bader's, from critic2, and count the hole's own. They're only a rough guide to a shift, since a hole makes its atom's basin swell, and the border between two atoms of one element moves easily. So a species' gain of Bader electrons overstates what the hole draws from the slab, most of all where its atom is bonded to the surface. A bond here is a distance within about 0.4 Å of the sum of two covalent radii.", "scale": "", "known_errors": "Our lab check was on OH, water and small molecules on oxides, half of them on TiO₂. r²SCAN missed 14 measured shifts between two lines of one element in one sample by 0.30 eV on average, or 11% of their mean size (HSE06 by 0.31 eV and PBEsol by 0.29 eV), and by 1.1 at most, and had the right sign in 14 of the 14 of 0.2 eV or more. It missed 4 distances between lines of unlike elements by 0.34 eV on average, or 0.16% (HSE06 by 0.26 eV and PBEsol by 0.53 eV), and by 0.5 at most. That met our own marks. It had no case like this one, with such a species on this sort of substrate, so these values' errors may be larger. A transition metal's own line in a compound is less sure: r²SCAN missed 6 measured shifts of Ti, Cr, Fe and Co between gases by 0.45 eV on average, or 18% (HSE06 by 0.30 eV). The scale of Mo and Al is set in a metallic crystal, and carries over to other materials less well. On such scales r²SCAN's binding energies of gases were off from measurements by -0.1 to +0.1 eV for Sn, -1.2 to -0.3 eV for Ti, -1.1 to -0.3 eV for Cr, +0.3 to +0.4 eV for Fe and +0.2 to +0.9 eV for Co (at most 0.3%), and no other element was tested. A distance between such a line and another element's has that error too, and shifts between like compounds should be surer. On the molecules by which we chose the PAW files, r²SCAN's shifts differed on average from those of all-electron PySCF, whose whole core relaxes, by 0.17 eV for Mo (3%; 4 molecules; 0.04 eV in the final-state part alone), 0.03 eV for O (2%; 8 molecules; 0.05 eV in the final-state part alone), 0.05 eV for C (1%; 10 molecules; 0.03 eV in the final-state part alone), 0.15 eV for Al (6%; 6 molecules; 0.09 eV in the final-state part alone) and 0.04 eV for N (1%; 8 molecules; 0.02 eV in the final-state part alone). In tests on a few insulators and semiconductors, a line moved by 0.03 eV on average and 0.16 at most with the holes twice as far apart, at the same coverage (21 holes, in PBEsol); by 0.03 eV on average and 0.10 at most with a thicker slab (9 holes, in PBEsol); by 0.01 eV on average and 0.08 at most with a finer k-mesh (15 holes, in PBEsol); by 0.03 eV on average and 0.13 at most with a cutoff of 600 eV and exact projectors (9 holes, in r²SCAN). Between our thin slabs of one compound, the distance of the substrate's own lines from each other varies by up to about 0.4 eV (0.7 in SrTiO₃). No shift of a surface species from a free molecule was checked against measurements, and such a one also has the error of the face's vacuum level. The lines are for this coverage, and include the field of the species in the other cells. In three PBEsol tests outside metals, a quarter of the coverage moved a line by 0.14 to 0.37 eV, or 14 to 27% of the species' change to the vacuum level. A line also depends on its structure: bonds 0.02 Å shorter moved one molecule's Hf 4f by 0.22 eV.", "substrate": {"about": "Its own lines are of a hole on one atom near the clean slab's middle, which is only 4 Å under its outermost atoms, moved by their initial-state shifts to the mean of that element's atoms there.", "binding_energy_eV": {"Al 2p3/2": {"r²SCAN": 77.53, "HSE06": 77.4, "PBEsol": 77.48}, "N 1s": {"r²SCAN": 401.11, "HSE06": 401.12, "PBEsol": 401.35}}, "electronic_permittivity_in_the_slab's_middle_in_r²SCAN": 4.3, "change_of_the_vacuum_level_from_the_clean_face's_in_r²SCAN_eV": 1.18}, "lines": [{"line": "Mo 3d5/2", "atom": "Mo1", "which_is": "Mo in Mo(CO)6, bonded to 6 C", "atoms_like_it_with_itself": 1, "bond_lengths_ang": {"C": [1.95, 1.95, 2.06, 2.07, 2.2, 2.22]}, "height_over_the_clean_face's_outermost_heavy_atom_ang": 3.0, "binding_energy_eV": {"r²SCAN": 232.3, "HSE06": 232.36, "PBEsol": 232.25}, "shifts": [{"from": "free Mo(CO)6's Mo bonded to 6 C", "eV": {"r²SCAN": -2.55, "HSE06": -2.49, "PBEsol": -2.54}, "initial-state_part_in_r²SCAN_eV": -1.26, "final-state_part_in_r²SCAN_eV": -1.29}], "in_r²SCAN": {"bader_charge_without_and_with_the_hole_e": [1.43, 1.1], "species'_gain_of_bader_electrons_with_the_hole": 0.28, "correction_for_the_hole's_images_already_included_eV": 3.88}}, {"line": "O 1s", "atom": "O2", "which_is": "O in Mo(CO)6, bonded to C, and to Al of the surface", "atoms_like_it_with_itself": 2, "bond_lengths_ang": {"C": [1.33], "surface Al": [1.77]}, "height_over_the_clean_face's_outermost_heavy_atom_ang": 1.5, "binding_energy_eV": {"r²SCAN": 535.99, "HSE06": 535.92, "PBEsol": 536.11}, "shifts": [{"from": "free Mo(CO)6's O bonded to C", "eV": {"r²SCAN": -3.8, "HSE06": -3.87, "PBEsol": -3.68}, "initial-state_part_in_r²SCAN_eV": -2.72, "final-state_part_in_r²SCAN_eV": -1.08}], "in_r²SCAN": {"bader_charge_without_and_with_the_hole_e": [-1.38, -0.81], "species'_gain_of_bader_electrons_with_the_hole": 0.29, "range_of_the_like_atoms'_initial-state_shifts_from_this_one_eV": [0.0, 0.34], "correction_for_the_hole's_images_already_included_eV": 3.74}}, {"line": "O 1s", "atom": "O3", "which_is": "O in Mo(CO)6, bonded to C, and to Al of the surface", "atoms_like_it_with_itself": 2, "bond_lengths_ang": {"C": [1.21], "surface Al": [1.87]}, "height_over_the_clean_face's_outermost_heavy_atom_ang": 1.9, "binding_energy_eV": {"r²SCAN": 538.05, "HSE06": 537.98, "PBEsol": 538.06}, "shifts": [{"from": "free Mo(CO)6's O bonded to C", "eV": {"r²SCAN": -1.74, "HSE06": -1.81, "PBEsol": -1.74}, "initial-state_part_in_r²SCAN_eV": -0.44, "final-state_part_in_r²SCAN_eV": -1.3}], "in_r²SCAN": {"bader_charge_without_and_with_the_hole_e": [-1.35, -0.83], "species'_gain_of_bader_electrons_with_the_hole": 0.22, "range_of_the_like_atoms'_initial-state_shifts_from_this_one_eV": [0.0, 0.12], "correction_for_the_hole's_images_already_included_eV": 3.82}}, {"line": "C 1s", "atom": "C4", "which_is": "C in Mo(CO)6, bonded to O and Mo, and to N of the surface", "atoms_like_it_with_itself": 1, "bond_lengths_ang": {"O": [1.33], "Mo": [2.22], "surface N": [1.35]}, "height_over_the_clean_face's_outermost_heavy_atom_ang": 1.3, "doubt": "Its energy was slow to settle, probably as electrons drifted into a level that the hole pulls down. So every functional's value may include some or all of that transfer, and a measured line may be split, or lie higher. ", "binding_energy_eV": {"r²SCAN": 290.86, "HSE06": 291.1, "PBEsol": 290.94}, "shifts": [{"from": "free Mo(CO)6's C bonded to O and Mo", "eV": {"r²SCAN": -2.54, "HSE06": -2.66, "PBEsol": -2.46}, "initial-state_part_in_r²SCAN_eV": -0.75, "final-state_part_in_r²SCAN_eV": -1.79}], "in_r²SCAN": {"bader_charge_without_and_with_the_hole_e": [1.05, 0.07], "species'_gain_of_bader_electrons_with_the_hole": 0.93, "correction_for_the_hole's_images_already_included_eV": 3.8}}, {"line": "C 1s", "atom": "C5", "which_is": "C in Mo(CO)6, bonded to O and Mo, and to N of the surface", "atoms_like_it_with_itself": 1, "bond_lengths_ang": {"O": [1.29], "Mo": [2.2], "surface N": [1.44]}, "height_over_the_clean_face's_outermost_heavy_atom_ang": 1.4, "doubt": "Its energy was slow to settle, probably as electrons drifted into a level that the hole pulls down. So every functional's value may include some or all of that transfer, and a measured line may be split, or lie higher. ", "binding_energy_eV": {"r²SCAN": 291.16, "HSE06": 291.44, "PBEsol": 291.25}, "shifts": [{"from": "free Mo(CO)6's C bonded to O and Mo", "eV": {"r²SCAN": -2.24, "HSE06": -2.32, "PBEsol": -2.15}, "initial-state_part_in_r²SCAN_eV": -0.3, "final-state_part_in_r²SCAN_eV": -1.94}], "in_r²SCAN": {"bader_charge_without_and_with_the_hole_e": [0.95, 0.07], "species'_gain_of_bader_electrons_with_the_hole": 0.73, "correction_for_the_hole's_images_already_included_eV": 3.84}}, {"line": "O 1s", "atom": "O6", "which_is": "O in Mo(CO)6, bonded to C", "atoms_like_it_with_itself": 2, "bond_lengths_ang": {"C": [1.14]}, "height_over_the_clean_face's_outermost_heavy_atom_ang": 5.3, "binding_energy_eV": {"r²SCAN": 537.16, "HSE06": 537.18, "PBEsol": 537.2}, "shifts": [{"from": "free Mo(CO)6's O bonded to C", "eV": {"r²SCAN": -2.63, "HSE06": -2.62, "PBEsol": -2.6}, "initial-state_part_in_r²SCAN_eV": -1.4, "final-state_part_in_r²SCAN_eV": -1.23}], "in_r²SCAN": {"bader_charge_without_and_with_the_hole_e": [-1.14, -0.68], "species'_gain_of_bader_electrons_with_the_hole": 0.27, "range_of_the_like_atoms'_initial-state_shifts_from_this_one_eV": [0.0, 0.1], "correction_for_the_hole's_images_already_included_eV": 4.05}}, {"line": "C 1s", "atom": "C7", "which_is": "C in Mo(CO)6, bonded to O and Mo", "atoms_like_it_with_itself": 2, "bond_lengths_ang": {"O": [1.14], "Mo": [2.06]}, "height_over_the_clean_face's_outermost_heavy_atom_ang": 4.5, "binding_energy_eV": {"r²SCAN": 290.67, "HSE06": 291.04, "PBEsol": 290.7}, "shifts": [{"from": "free Mo(CO)6's C bonded to O and Mo", "eV": {"r²SCAN": -2.73, "HSE06": -2.73, "PBEsol": -2.7}, "initial-state_part_in_r²SCAN_eV": -1.43, "final-state_part_in_r²SCAN_eV": -1.3}], "in_r²SCAN": {"bader_charge_without_and_with_the_hole_e": [0.88, 0.36], "species'_gain_of_bader_electrons_with_the_hole": 0.27, "range_of_the_like_atoms'_initial-state_shifts_from_this_one_eV": [0.0, 0.07], "correction_for_the_hole's_images_already_included_eV": 3.97}}, {"line": "C 1s", "atom": "C8", "which_is": "C in Mo(CO)6, bonded to O and Mo", "atoms_like_it_with_itself": 2, "bond_lengths_ang": {"O": [1.21], "Mo": [1.95]}, "height_over_the_clean_face's_outermost_heavy_atom_ang": 2.5, "binding_energy_eV": {"r²SCAN": 290.68, "HSE06": 291.02, "PBEsol": 290.74}, "shifts": [{"from": "free Mo(CO)6's C bonded to O and Mo", "eV": {"r²SCAN": -2.72, "HSE06": -2.75, "PBEsol": -2.66}, "initial-state_part_in_r²SCAN_eV": -0.55, "final-state_part_in_r²SCAN_eV": -2.17}], "in_r²SCAN": {"bader_charge_without_and_with_the_hole_e": [0.66, 0.08], "species'_gain_of_bader_electrons_with_the_hole": 0.31, "range_of_the_like_atoms'_initial-state_shifts_from_this_one_eV": [0.0, 0.06], "correction_for_the_hole's_images_already_included_eV": 3.87}}, {"line": "Al 2p3/2", "atom": "Al9", "which_is": "surface Al bonded to 3 N, and to O of the species", "atoms_like_it_with_itself": 1, "bond_lengths_ang": {"N": [1.78, 1.88, 1.91], "species O": [1.82]}, "height_over_the_clean_face's_outermost_heavy_atom_ang": 0.0, "binding_energy_eV": {"r²SCAN": 77.59, "HSE06": 77.49, "PBEsol": 77.54}, "shifts": [{"from": "the substrate's own line", "eV": {"r²SCAN": 0.06, "HSE06": 0.08, "PBEsol": 0.05}, "initial-state_part_in_r²SCAN_eV": -0.11, "final-state_part_in_r²SCAN_eV": 0.17}], "in_r²SCAN": {"bader_charge_without_and_with_the_hole_e": [2.42, 2.75], "correction_for_the_hole's_images_already_included_eV": 3.6}}, {"line": "Al 2p3/2", "atom": "Al10", "which_is": "surface Al bonded to 3 N, and to O of the species", "atoms_like_it_with_itself": 3, "bond_lengths_ang": {"N": [1.87, 1.88, 1.9], "species O": [1.88]}, "height_over_the_clean_face's_outermost_heavy_atom_ang": 0.0, "binding_energy_eV": {"r²SCAN": 78.87, "HSE06": 78.78, "PBEsol": 78.74}, "shifts": [{"from": "the substrate's own line", "eV": {"r²SCAN": 1.33, "HSE06": 1.38, "PBEsol": 1.26}, "initial-state_part_in_r²SCAN_eV": 1.18, "final-state_part_in_r²SCAN_eV": 0.15}], "in_r²SCAN": {"bader_charge_without_and_with_the_hole_e": [2.43, 2.71], "range_of_the_like_atoms'_initial-state_shifts_from_this_one_eV": [-0.53, 0.1], "correction_for_the_hole's_images_already_included_eV": 3.59}}, {"line": "N 1s", "atom": "N11", "which_is": "surface N bonded to 2 Al, and to C of the species", "atoms_like_it_with_itself": 1, "bond_lengths_ang": {"Al": [1.86, 1.88], "species C": [1.35]}, "height_over_the_clean_face's_outermost_heavy_atom_ang": 0.1, "binding_energy_eV": {"r²SCAN": 401.52, "HSE06": 401.49, "PBEsol": 401.74}, "shifts": [{"from": "the substrate's own line", "eV": {"r²SCAN": 0.41, "HSE06": 0.37, "PBEsol": 0.39}, "initial-state_part_in_r²SCAN_eV": 0.32, "final-state_part_in_r²SCAN_eV": 0.09}], "in_r²SCAN": {"bader_charge_without_and_with_the_hole_e": [-1.92, -1.54], "correction_for_the_hole's_images_already_included_eV": 3.68}}, {"line": "N 1s", "atom": "N12", "which_is": "surface N bonded to 3 Al, and to C of the species", "atoms_like_it_with_itself": 1, "bond_lengths_ang": {"Al": [1.95, 1.96, 1.96], "species C": [1.44]}, "height_over_the_clean_face's_outermost_heavy_atom_ang": 0.1, "binding_energy_eV": {"r²SCAN": 402.52, "HSE06": 402.56, "PBEsol": 402.71}, "shifts": [{"from": "the substrate's own line", "eV": {"r²SCAN": 1.41, "HSE06": 1.44, "PBEsol": 1.35}, "initial-state_part_in_r²SCAN_eV": 1.36, "final-state_part_in_r²SCAN_eV": 0.05}], "in_r²SCAN": {"bader_charge_without_and_with_the_hole_e": [-1.95, -1.56], "correction_for_the_hole's_images_already_included_eV": 3.68}}, {"line": "N 1s", "atom": "N13", "which_is": "surface N bonded to 4 Al", "atoms_like_it_with_itself": 1, "bond_lengths_ang": {"Al": [1.87, 1.88, 1.89, 1.99]}, "height_over_the_clean_face's_outermost_heavy_atom_ang": -0.1, "binding_energy_eV": {"r²SCAN": 401.07, "HSE06": 401.09, "PBEsol": 401.32}, "shifts": [{"from": "the substrate's own line", "eV": {"r²SCAN": -0.04, "HSE06": -0.03, "PBEsol": -0.03}, "initial-state_part_in_r²SCAN_eV": -0.14, "final-state_part_in_r²SCAN_eV": 0.1}], "in_r²SCAN": {"bader_charge_without_and_with_the_hole_e": [-2.39, -1.75], "correction_for_the_hole's_images_already_included_eV": 3.57}}], "agreement_of_the_functionals": {"shifts_whose_sign_they_agree_on": 11, "shifts_whose_sign_they_disagree_on": 0, "other_shifts_within_0.1_eV_of_zero_in_one_or_more": 2, "their_mean_span": "0.09 eV, or 5% of the shifts' mean size"}, "clean_face's_top_atoms'_binding_energies_in_r²SCAN_eV": ["N bonded to 3 Al, 0.0 Å deep: 400.17", "Al bonded to 3 N, 0.2 Å deep: 78.31", "Al bonded to 4 N, 0.8 Å deep: 77.14", "N bonded to 4 Al, 0.8 Å deep: 401.69"], "structure": {"about": "In Å, with z along the outward normal. The atoms with lines are numbered, and the rest of the species and the slab's nearest atoms follow.", "cell_ang": [[10.556, 0.0, 0.0], [-4.685, 8.773, 0.0], [0.0, 0.0, 25.0]], "atoms": ["Mo1 0.00 0.00 0.00", "O2 -0.64 -2.57 -1.48", "O3 2.53 -1.40 -1.13", "C4 -0.76 -1.26 -1.67", "C5 0.93 1.17 -1.61", "O6 0.94 2.04 2.29", "C7 0.62 1.28 1.50", "C8 1.63 -0.97 -0.45", "Al9 0.10 3.38 -3.01", "Al10 -2.76 2.09 -3.00", "N11 -1.19 -0.84 -2.87", "N12 1.46 0.65 -2.85", "N13 -3.67 3.72 -3.06", "O 0.74 2.45 -1.59", "C -0.97 -1.26 1.32", "O -1.50 -2.02 1.98", "C -1.53 1.05 -0.59", "O -2.38 1.62 -1.21", "Al 0.04 -3.33 -2.93", "N -0.76 4.94 -3.00", "Al -0.21 0.43 -3.81", "Al 2.38 -1.08 -2.97", "Al -2.84 -1.09 -3.75", "Al -5.27 3.18 -3.89", "N -1.07 2.11 -3.83", "N 1.76 3.54 -3.89", "Al -2.32 4.78 -3.86", "N -3.71 0.65 -3.79", "Al 2.64 1.90 -3.80", "N -1.42 -3.91 -3.91", "N 1.37 -2.35 -3.82", "Al 0.29 6.20 -3.75", "Al 1.43 4.07 -5.68", "N -2.18 4.26 -5.68", "N -4.92 2.75 -5.69", "Al -1.29 2.60 -5.65", "Al -3.09 -3.87 -3.20", "Al -4.00 1.11 -5.66", "N 0.15 -0.12 -5.58", "N 4.03 -0.88 -3.80", "N 4.26 1.98 -2.99", "N -3.93 -2.32 -3.00"]}, "run_times": ["the ground state of a slab in VASP, in PBEsol and then r²SCAN and then HSE06, with its answer to a field (109 atoms): 661 s on 16 vCPUs (AMD EPYC).", "a core hole of a slab in VASP, in PBEsol and then r²SCAN and then HSE06, 13 runs (109 atoms): 471 to 911 s each on 16 vCPUs (AMD EPYC, Intel Xeon)."]}